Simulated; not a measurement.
{"formula": "Hf3ZrCo4", "space_group": "R-3m", "property": "Bader charges", "method": {"name": "r²SCAN, with Bader's analysis of the density", "program": "our DFT code", "known_error": "In our tests on over 100 crystals, our DFT code's and VASP's mean charges of an element differed by 0.01 e in the median, and by about 0.3 e at most, in perchlorates, where our DFT code's match a calculation with all the electrons."}, "notes": ["A Bader charge is not an oxidation state: in a salt it's usually smaller, and in an alloy it also counts how the atoms share the space.", "Our own script averages the atoms' charges, and gives any maximum of the density on a bond between two like atoms of a non-metal or metalloid to those atoms.", "Electrons between the atoms, as in an electride, count as an atom's unless the density has a maximum there.", "The values leave out spin–orbit coupling.", "The remaining notes are on the crystal's structure and ground state.", "r²SCAN puts the magnetic metals Cr, Fe and Co too low in energy beside many of their compounds, so one that has been made can seem unstable, most of all where that element is among its competing phases.", "r²SCAN can give a metal moments that are too large, or that the real one lacks, and can choose the wrong order."], "structure": {"cell": {"a": 4.493, "c": 22.047}, "sites": [["Hf", "3a", 0, 0, 0], ["Hf", "6c", 0, 0, 0.2506], ["Zr", "3b", 0, 0, 0.5], ["Co", "6c", 0, 0, 0.1243], ["Co", "6c", 0, 0, 0.3744]], "relaxed_in": "r²SCAN", "starting_structure": "a calculated one from the Alexandria database"}, "values": {"mean_charges_e": {"Hf": 1.36, "Zr": 1.39, "Co": -1.37}, "mean_basin_volumes_Å3": {"Hf": 14.2, "Zr": 14.0, "Co": 17.9}}, "ground_state": {"method": "r²SCAN", "program": "our DFT code", "energy_above_hull_meV_per_atom": 2, "magnetic_order": "ferromagnetic"}, "run_times": {"this_property": ["Our DFT code, r²SCAN single point with Bader charges (8 atoms, 864 k-points, spin-polarised): 30 s on 16 vCPUs (AMD EPYC)."]}}